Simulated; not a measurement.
{"series": "Responses to fields and strains: Fluorite oxides with 1 Al on cation sites, 1 Y on cation sites and 1 anion vacancy, in a cell of 32 formula units, stress-free", "what_changes": "the host", "about": "These values are gathered from the members' own records, and the series may have further members that aren't given here. A pair of members is compared in the methods that have both. The methods disagree on it if two put it in opposite orders, each by more than any stated margin, and it's otherwise too close to tell if one is within that margin. Signs are counted likewise. A percentage is null where the mean size is within the margin. Agreement between methods doesn't show that they're right.", "quantities": [{"quantity": "the polar phase's mean static permittivity", "methods_and_checks": ["DFT, for one domain at 0 K, from structures that the learned potential PET-MAD proposed. Each functional has its own relaxations. Against measurements, the static permittivity of stress-free cells in r²SCAN+rVV10 had errors of −31 to +145% (8 values) in HfO2 and its alloys and −11 to +27% (6 values) in ZrO2 and its alloys."], "members": [{"member": "Hf0.5Zr0.5O2", "r²SCAN+rVV10": 23.1, "r²SCAN": 23.9, "PBEsol": 24.4, "LDA": 23.0, "HSE06": 23.0}, {"member": "HfO2", "r²SCAN+rVV10": 21.0, "r²SCAN": 21.7, "PBEsol": 22.4, "LDA": 21.2, "HSE06": 21.0}, {"member": "ZrO2", "r²SCAN+rVV10": 25.3, "r²SCAN": 26.1, "PBEsol": 26.6, "LDA": 25.0, "HSE06": 25.2}], "agreement": {"margin": 0.2, "all methods": {"on_each_member's_sign": {"agree": 3, "disagree": 0}, "on_each_pair's_order": {"agree": 3, "disagree": 0}}, "r²SCAN against r²SCAN+rVV10": {"on_each_member's_sign": {"agree": 3, "disagree": 0}, "on_each_pair's_order": {"agree": 3, "disagree": 0}, "mean_difference": 0.767, "mean_absolute_difference_as_percent_of_the_mean_size": 3.3, "mean_absolute_difference_in_changes_between_members_as_percent_of_their_mean_size": 2.3}, "PBEsol against r²SCAN+rVV10": {"on_each_member's_sign": {"agree": 3, "disagree": 0}, "on_each_pair's_order": {"agree": 3, "disagree": 0}, "mean_difference": 1.33, "mean_absolute_difference_as_percent_of_the_mean_size": 5.8, "mean_absolute_difference_in_changes_between_members_as_percent_of_their_mean_size": 2.3}, "LDA against r²SCAN+rVV10": {"on_each_member's_sign": {"agree": 3, "disagree": 0}, "on_each_pair's_order": {"agree": 3, "disagree": 0}, "mean_difference": -0.0667, "mean_absolute_difference_as_percent_of_the_mean_size": 0.9, "mean_absolute_difference_in_changes_between_members_as_percent_of_their_mean_size": 11.6}, "HSE06 against r²SCAN+rVV10": {"on_each_member's_sign": {"agree": 3, "disagree": 0}, "on_each_pair's_order": {"agree": 3, "disagree": 0}, "mean_difference": -0.0667, "mean_absolute_difference_as_percent_of_the_mean_size": 0.3, "mean_absolute_difference_in_changes_between_members_as_percent_of_their_mean_size": 2.3}}}, {"quantity": "the polar phase's e33, in C/m²", "methods_and_checks": ["DFT, for one domain at 0 K, from structures that the learned potential PET-MAD proposed. Each functional has its own relaxations. Signs are for an axis along the polarisation, as counted from the fluorite structure. This quantity wasn't checked against measurements in HfO2 or ZrO2."], "members": [{"member": "Hf0.5Zr0.5O2", "r²SCAN+rVV10": -1.48, "r²SCAN": -1.36, "PBEsol": -1.42, "LDA": -1.59, "HSE06": -1.36}, {"member": "HfO2", "r²SCAN+rVV10": -1.42, "r²SCAN": -1.33, "PBEsol": -1.37, "LDA": -1.49, "HSE06": -1.36}, {"member": "ZrO2", "r²SCAN+rVV10": -1.63, "r²SCAN": -1.46, "PBEsol": -1.55, "LDA": -1.79, "HSE06": -1.39}], "agreement": {"margin": 0.015, "all methods": {"on_each_member's_sign": {"agree": 3, "disagree": 0}, "on_each_pair's_order": {"agree": 2, "disagree": 0, "too_close_to_tell": 1}}, "r²SCAN against r²SCAN+rVV10": {"on_each_member's_sign": {"agree": 3, "disagree": 0}, "on_each_pair's_order": {"agree": 3, "disagree": 0}, "mean_difference": 0.127, "mean_absolute_difference_as_percent_of_the_mean_size": 8.4, "mean_absolute_difference_in_changes_between_members_as_percent_of_their_mean_size": 38.1}, "PBEsol against r²SCAN+rVV10": {"on_each_member's_sign": {"agree": 3, "disagree": 0}, "on_each_pair's_order": {"agree": 3, "disagree": 0}, "mean_difference": 0.0633, "mean_absolute_difference_as_percent_of_the_mean_size": 4.2, "mean_absolute_difference_in_changes_between_members_as_percent_of_their_mean_size": 14.3}, "LDA against r²SCAN+rVV10": {"on_each_member's_sign": {"agree": 3, "disagree": 0}, "on_each_pair's_order": {"agree": 3, "disagree": 0}, "mean_difference": -0.113, "mean_absolute_difference_as_percent_of_the_mean_size": 7.5, "mean_absolute_difference_in_changes_between_members_as_percent_of_their_mean_size": 42.9}, "HSE06 against r²SCAN+rVV10": {"on_each_member's_sign": {"agree": 3, "disagree": 0}, "on_each_pair's_order": {"agree": 2, "disagree": 0, "too_close_to_tell": 1}, "mean_difference": 0.14, "mean_absolute_difference_as_percent_of_the_mean_size": 9.3, "mean_absolute_difference_in_changes_between_members_as_percent_of_their_mean_size": 85.7}}}, {"quantity": "the polar phase's d33 with its plane clamped, in pm/V", "methods_and_checks": ["DFT, for one domain at 0 K, from structures that the learned potential PET-MAD proposed. Each functional has its own relaxations. Signs are for an axis along the polarisation, as counted from the fluorite structure. This quantity wasn't checked against measurements in HfO2 or ZrO2."], "members": [{"member": "Hf0.5Zr0.5O2", "r²SCAN+rVV10": -3.86, "r²SCAN": -3.56, "PBEsol": -3.86, "LDA": -4.15, "HSE06": -3.49}, {"member": "HfO2", "r²SCAN+rVV10": -3.57, "r²SCAN": -3.36, "PBEsol": -3.61, "LDA": -3.77, "HSE06": -3.42}, {"member": "ZrO2", "r²SCAN+rVV10": -4.4, "r²SCAN": -3.93, "PBEsol": -4.32, "LDA": -4.81, "HSE06": -3.63}], "agreement": {"margin": 0.05, "all methods": {"on_each_member's_sign": {"agree": 3, "disagree": 0}, "on_each_pair's_order": {"agree": 3, "disagree": 0}}, "r²SCAN against r²SCAN+rVV10": {"on_each_member's_sign": {"agree": 3, "disagree": 0}, "on_each_pair's_order": {"agree": 3, "disagree": 0}, "mean_difference": 0.327, "mean_absolute_difference_as_percent_of_the_mean_size": 8.3, "mean_absolute_difference_in_changes_between_members_as_percent_of_their_mean_size": 31.3}, "PBEsol against r²SCAN+rVV10": {"on_each_member's_sign": {"agree": 3, "disagree": 0}, "on_each_pair's_order": {"agree": 3, "disagree": 0}, "mean_difference": 0.0133, "mean_absolute_difference_as_percent_of_the_mean_size": 1.0, "mean_absolute_difference_in_changes_between_members_as_percent_of_their_mean_size": 14.5}, "LDA against r²SCAN+rVV10": {"on_each_member's_sign": {"agree": 3, "disagree": 0}, "on_each_pair's_order": {"agree": 3, "disagree": 0}, "mean_difference": -0.3, "mean_absolute_difference_as_percent_of_the_mean_size": 7.6, "mean_absolute_difference_in_changes_between_members_as_percent_of_their_mean_size": 25.3}, "HSE06 against r²SCAN+rVV10": {"on_each_member's_sign": {"agree": 3, "disagree": 0}, "on_each_pair's_order": {"agree": 3, "disagree": 0}, "mean_difference": 0.43, "mean_absolute_difference_as_percent_of_the_mean_size": 10.9, "mean_absolute_difference_in_changes_between_members_as_percent_of_their_mean_size": 74.7}}}, {"quantity": "the tetragonal phase's mean static permittivity", "methods_and_checks": ["DFT, for one domain at 0 K, from structures that the learned potential PET-MAD proposed. Each functional has its own relaxations. Against measurements, the static permittivity of stress-free cells in r²SCAN+rVV10 had errors of −31 to +145% (8 values) in HfO2 and its alloys and −11 to +27% (6 values) in ZrO2 and its alloys."], "members": [{"member": "Hf0.5Zr0.5O2", "note": "In r²SCAN+rVV10, r²SCAN, PBEsol and HSE06 the tetragonal cell has distorted with the cell's own period, and only 61 to 72% of the Hf and Zr that could have eight bonds keep them. That can halve its permittivity. The other methods are in a less distorted form.", "r²SCAN+rVV10": 42.7, "r²SCAN": 54.6, "PBEsol": 40.5, "LDA": 40.3, "HSE06": 42.5}, {"member": "HfO2", "note": "In every method the tetragonal cell has distorted with the cell's own period, and only 38 to 69% of the Hf and Zr that could have eight bonds keep them. That can halve its permittivity.", "r²SCAN+rVV10": 31.2, "r²SCAN": 30.8, "PBEsol": 31.5, "LDA": 37.4, "HSE06": 28.9}, {"member": "ZrO2", "r²SCAN+rVV10": 41.2, "r²SCAN": 47.9, "PBEsol": 44.0, "LDA": 36.6, "HSE06": 45.5}], "agreement": {"margin": 0.4, "all methods": {"on_each_member's_sign": {"agree": 3, "disagree": 0}, "on_each_pair's_order": {"agree": 1, "disagree": 2}}, "r²SCAN against r²SCAN+rVV10": {"on_each_member's_sign": {"agree": 3, "disagree": 0}, "on_each_pair's_order": {"agree": 3, "disagree": 0}, "mean_difference": 6.07, "mean_absolute_difference_as_percent_of_the_mean_size": 16.5, "mean_absolute_difference_in_changes_between_members_as_percent_of_their_mean_size": 107.0}, "PBEsol against r²SCAN+rVV10": {"on_each_member's_sign": {"agree": 3, "disagree": 0}, "on_each_pair's_order": {"agree": 2, "disagree": 1}, "mean_difference": 0.3, "mean_absolute_difference_as_percent_of_the_mean_size": 4.6, "mean_absolute_difference_in_changes_between_members_as_percent_of_their_mean_size": 43.5}, "LDA against r²SCAN+rVV10": {"on_each_member's_sign": {"agree": 3, "disagree": 0}, "on_each_pair's_order": {"agree": 2, "disagree": 1}, "mean_difference": -0.267, "mean_absolute_difference_as_percent_of_the_mean_size": 11.5, "mean_absolute_difference_in_changes_between_members_as_percent_of_their_mean_size": 93.9}, "HSE06 against r²SCAN+rVV10": {"on_each_member's_sign": {"agree": 3, "disagree": 0}, "on_each_pair's_order": {"agree": 2, "disagree": 1}, "mean_difference": 0.6, "mean_absolute_difference_as_percent_of_the_mean_size": 5.9, "mean_absolute_difference_in_changes_between_members_as_percent_of_their_mean_size": 57.4}}}, {"quantity": "the monoclinic phase's mean static permittivity", "methods_and_checks": ["DFT, for one domain at 0 K, from structures that the learned potential PET-MAD proposed. Each functional has its own relaxations. Against measurements, the static permittivity of stress-free cells in r²SCAN+rVV10 had errors of −31 to +145% (8 values) in HfO2 and its alloys and −11 to +27% (6 values) in ZrO2 and its alloys."], "members": [{"member": "Hf0.5Zr0.5O2", "r²SCAN+rVV10": 18.4, "r²SCAN": 18.8, "PBEsol": 19.6, "LDA": 18.5, "HSE06": 18.1}, {"member": "HfO2", "r²SCAN+rVV10": 17.3, "r²SCAN": 17.7, "PBEsol": 18.5, "LDA": 17.6, "HSE06": 17.1}, {"member": "ZrO2", "r²SCAN+rVV10": 19.6, "r²SCAN": 20.0, "PBEsol": 20.7, "LDA": 19.4, "HSE06": 19.3}], "agreement": {"margin": 0.2, "all methods": {"on_each_member's_sign": {"agree": 3, "disagree": 0}, "on_each_pair's_order": {"agree": 3, "disagree": 0}}, "r²SCAN against r²SCAN+rVV10": {"on_each_member's_sign": {"agree": 3, "disagree": 0}, "on_each_pair's_order": {"agree": 3, "disagree": 0}, "mean_difference": 0.4, "mean_absolute_difference_as_percent_of_the_mean_size": 2.2, "mean_absolute_difference_in_changes_between_members_as_percent_of_their_mean_size": 0.0}, "PBEsol against r²SCAN+rVV10": {"on_each_member's_sign": {"agree": 3, "disagree": 0}, "on_each_pair's_order": {"agree": 3, "disagree": 0}, "mean_difference": 1.17, "mean_absolute_difference_as_percent_of_the_mean_size": 6.3, "mean_absolute_difference_in_changes_between_members_as_percent_of_their_mean_size": 4.3}, "LDA against r²SCAN+rVV10": {"on_each_member's_sign": {"agree": 3, "disagree": 0}, "on_each_pair's_order": {"agree": 3, "disagree": 0}, "mean_difference": 0.0667, "mean_absolute_difference_as_percent_of_the_mean_size": 1.1, "mean_absolute_difference_in_changes_between_members_as_percent_of_their_mean_size": 21.7}, "HSE06 against r²SCAN+rVV10": {"on_each_member's_sign": {"agree": 3, "disagree": 0}, "on_each_pair's_order": {"agree": 3, "disagree": 0}, "mean_difference": -0.267, "mean_absolute_difference_as_percent_of_the_mean_size": 1.4, "mean_absolute_difference_in_changes_between_members_as_percent_of_their_mean_size": 4.3}}}]}